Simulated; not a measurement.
{"title": "On bare MgO(100), GaCl₃ converts the oxide: one Mg atom leaves with Cl ligands, and the rest of the reagent stays", "sort": "conversion", "process": "A model of a step in thermal atomic layer etching. Materials and reagents are varied systematically, so this pair needn't be a known or workable etch.", "surface": "bare MgO(100). The reacting atom is one of the top Mg atoms, chosen for its low coordination. It starts with 5 O as neighbours.", "notation": "Each energy is that of its equation's right side less the left, so it's negative where energy is released. What isn't in square brackets is a gas.", "series": [{"series": "On oxides, GaCl₃ converts the oxide: a metal atom leaves with Cl ligands, and the rest of the reagent stays", "what_changes": "the surface", "here": "bare MgO(100)"}, {"series": "On the (100) face of a rock-salt oxide, GaCl₃ converts the oxide: a metal atom leaves with Cl ligands, and the rest of the reagent stays", "what_changes": "the compound", "here": "MgO"}, {"series": "On bare MgO(100), a reagent converts the oxide: one Mg atom leaves with Cl ligands, and the rest of the reagent stays", "what_changes": "the reagent", "here": "GaCl₃"}, {"series": "On bare MgO(100), MCl₃ converts the oxide: one Mg atom leaves with Cl ligands, and the rest of the reagent stays", "what_changes": "the central atom M", "here": "Ga"}], "method": {"slab": "The slab was cut from the bulk crystal, with 3 planes, of which the lowest is held. Its back is bare and relaxed. For this record DFT relaxed all but the 32 held atoms of the slab's 96 (Mg₄₈O₄₈), in a periodic cell of 11.87 by 11.87 Å at 90° (1.41 nm²) that is 25 Å high.", "dft": "Plane-wave PAW DFT in our DFT code, with a cutoff of 570 eV (around which the plane waves fade out), the Γ point alone, Gaussian smearing of 0.02 eV and a dipole correction. Each gas is one molecule in a box, at the same cutoff. Structures were converged on r²SCAN+rVV10's own forces, to 0.03 eV/Å unless a doubt says otherwise, by our optimiser, in which a learned potential only chooses the next point. Each energy is then a single point with a search for lower electronic states, magnetic ones included. The values in HSE06-D3(BJ), rev-vdW-DF2, RPBE and ωB97M-V are such single points on r²SCAN+rVV10's structures, and not those methods' own minima or saddles. RPBE has no dispersion term, so can put a state that dispersion binds, as it does a large adsorbed molecule, far too high.", "search": "Each changed surface was searched with the potential PET-MAD-S 1.6, learned from r²SCAN without spin, with D3(BJ) added, in 432 relaxations from random starts, short hot dynamics, ligands placed anew and hops of anions. Only forms in which every ligand is whole and bonded to some metal atom or the new centre, and no other metal atom has moved by over 1.6 Å, were counted. Those counts include a deeper search, from new starts and with more moves of anions, for the surface with 1 Ga in place of its Mg atom, and 1 Cl adsorbed. Molecules' shapes and spins were searched with the learned potential OrbMol-v2. DFT relaxed the lowest one or few of each, and its own lowest is given. A lower form may exist."}, "known_errors": ["This sort of step hasn't been checked against measurements on surfaces.", "A search with twice the effort and another seed led DFT to a form of one of the changed surfaces over 0.1 eV lower in 11 of 46 repeated cases (by up to 1.33 eV). Those repeats were made without any deeper search. On halides, slabs with 1.5 to 2.1 times the atoms changed 12 cases' energies by 0.076 eV on average (2.1% of their mean size), and by at most 0.22. VASP, on the same structures and where it found the same total moments, changed 26 cases' energies by 0.035 eV on average (1.3% of their mean size), and by at most 0.18. A finer k-mesh changed 24 cases' energies by 0.007 eV on average (0.2% of their mean size), and by at most 0.08.", "With two or more ligands on the atom, one search alone can miss a far lower form. ", "Molecules and crystals passed our check of the changes between like cases, against measured or tabulated enthalpies, which include the vibrations that these energies lack. r²SCAN+rVV10's mean errors, with their shares of the enthalpies' mean size, were 0.17 eV (5%) for 19 sublimations of halides, 0.10 eV (9%) for 13 gaseous dimers and adducts, 0.31 eV (33%) for 9 gas reactions that each exchange two to four F for Cl (half of it from InF₃ alone) and 0.33 eV (35%) for 4 reactions that form gaseous acetylacetonates. In the first two groups its values mostly lie above the enthalpies. On r²SCAN+rVV10's structures the four shares were 4, 8, 50 and 52% in HSE06-D3(BJ); 11, 10, 39 and 46% in rev-vdW-DF2; 43, 42, 41 and 53% in RPBE; 4, 5, 35 and 24% in ωB97M-V.", "Energies are electronic ones, extrapolated to no smearing, with no zero-point, thermal or entropy terms and no spin–orbit coupling. They hold for this slab and coverage, and the slab's size wasn't varied for this case.", "These are differences between minima. No barrier was calculated, nor any decomposition of the ligands, and each gas is the one written molecule, though some would condense or form larger ones.", "A conversion counts from the free reagent and the bare surface, so it includes the binding of all that stays. The merely adsorbed reagent may lie far lower, so a negative value doesn't show that the oxide is etched."], "values": [{"quantity": "energy of the conversion", "definition": "[the starting surface] + GaCl₃ → [the surface with 1 Ga in place of its Mg atom, and 1 Cl adsorbed] + MgCl₂", "eV": {"r²SCAN+rVV10": 0.36, "HSE06-D3(BJ)": 0.41, "rev-vdW-DF2": 0.47, "RPBE": 0.65, "ωB97M-V": 0.34}, "agreement": "The 4 methods with dispersion agree on the sign, and span 0.13 eV, or 36% of r²SCAN+rVV10's value. RPBE, without dispersion, has the same sign as r²SCAN+rVV10."}], "states": {"about": "All of these are r²SCAN+rVV10's, unless a key names another method. An atom's number is its place in the cell, and a bonded neighbour is any atom within about 1.3 times the sum of the covalent radii. A slab's gap and edges are those of the whole thin slab at its k-points, surface states and underside included, so they aren't the material's own. Where a molecule has no bound empty level, its LUMO is a state of its box. The dipole is the whole cell's, and is positive where its positive end is on top. Numbers differ from state to state. Positions are those of the reacting atom, its ligands and their bonded neighbours, or of the atoms around a vacancy, with the vacuum along +z.", "each": [{"state": "the starting surface", "formula": "Mg₄₈O₄₈", "bonded_neighbours_Å": {"Mg74": "O58 2.08, O90 2.10, O89 2.10, O85 2.10, O86 2.10"}, "bonds_that_tie_it_to_the_surface_Å": {"Mg74": [2.08, 2.1, 2.1, 2.1, 2.1]}, "bader_charges_e": {"Mg74": 1.74}, "gap_eV": {"r²SCAN+rVV10": 4.09, "HSE06-D3(BJ)": 4.89}, "band_edges_from_the_vacuum_eV": {"r²SCAN+rVV10": {"highest_filled": -5.45, "lowest_empty": -1.36}, "HSE06-D3(BJ)": {"highest_filled": -6.1, "lowest_empty": -1.22}}, "dipole_e_Å": 0.0, "positions_Å": "O58 5.91 2.96 8.12; Mg74 5.91 2.96 10.20; O85 4.43 1.48 10.24; O86 4.43 4.44 10.24; O89 7.40 1.48 10.24; O90 7.40 4.44 10.24"}, {"state": "GaCl₃", "formula": "GaCl₃", "bonded_neighbours_Å": {"Ga1": "Cl4 2.10, Cl3 2.10, Cl2 2.10"}, "bader_charges_e": {"Ga1": 1.61, "Cl4": -0.54}}, {"state": "the surface with 1 Ga in place of its Mg atom, and 1 Cl adsorbed", "formula": "GaMg₄₇O₄₈Cl", "other_starts_relaxed_by_dft_lie_higher_by_eV": [0.36, 0.36, 0.39], "bonded_neighbours_Å": {"Ga96": "O85 2.05, O88 2.05, O84 2.05, O89 2.05, O58 2.27, Cl97 2.27"}, "bonds_that_tie_it_to_the_surface_Å": {"Ga96": [2.05, 2.05, 2.05, 2.05, 2.27]}, "ligands'_bonds_to_metal_atoms_Å": ["Cl: Cl97–Ga96 2.27"], "bader_charges_e": {"Ga96": 1.89, "Cl97": -0.72}, "gap_eV": {"r²SCAN+rVV10": 4.17, "HSE06-D3(BJ)": 4.96}, "band_edges_from_the_vacuum_eV": {"r²SCAN+rVV10": {"highest_filled": -6.31, "lowest_empty": -2.14}, "HSE06-D3(BJ)": {"highest_filled": -6.97, "lowest_empty": -2.02}}, "dipole_e_Å": -0.66, "positions_Å": "O58 5.91 2.96 8.14; O84 4.47 1.52 10.19; O85 4.47 4.40 10.19; O88 7.36 1.52 10.19; O89 7.36 4.40 10.19; Ga96 5.91 2.96 10.41; Cl97 5.92 2.96 12.68"}, {"state": "MgCl₂", "formula": "MgCl₂", "bonded_neighbours_Å": {"Mg1": "Cl3 2.17, Cl2 2.17"}, "bader_charges_e": {"Mg1": 1.7, "Cl2": -0.85, "Cl3": -0.85}, "homo_lumo_gap_eV": {"r²SCAN+rVV10": 5.94, "HSE06-D3(BJ)": 6.44}, "positions_Å": "Mg1 8.50 8.00 8.00; Cl2 10.53 7.66 8.71; Cl3 6.48 8.34 7.29"}]}, "run_times": ["r²SCAN+rVV10 relaxation in our DFT code, with the learned potential PET-MAD choosing the steps, 5 runs (96 to 97 atoms): 31 to 104 s each on 16 vCPUs (AMD EPYC).", "r²SCAN+rVV10 single point in our DFT code, with a search for lower electronic states, 5 runs (96 to 97 atoms): 40 to 46 s each on 16 vCPUs (AMD EPYC).", "search for low forms with the learned potential PET-MAD and D3(BJ), 4 runs (97 atoms): 858 to 1,869 s each on 16 vCPUs (AMD EPYC).", "search for low forms with the learned potential PET-MAD and D3(BJ) (96 atoms): 1,757 s on 32 vCPUs (AMD EPYC).", "rev-vdW-DF2 single point in our DFT code, with a search for lower electronic states, 2 runs (96 to 97 atoms): 24 to 30 s each on 16 vCPUs (AMD EPYC).", "RPBE single point in our DFT code, with a search for lower electronic states, 2 runs (96 to 97 atoms): 19 to 21 s each on 16 vCPUs (AMD EPYC).", "HSE06-D3(BJ) single point in our DFT code, with a search for lower electronic states (96 atoms): 13 s on one H100.", "ωB97M-V single point in our DFT code, with a search for lower electronic states, 2 runs (96 to 97 atoms): 21 to 26 s each on one H200.", "search for a molecule's low forms with the learned potential OrbMol-v2, 2 runs (3 to 4 atoms): 8 to 20 s each on 8 vCPUs (AMD EPYC).", "r²SCAN+rVV10 relaxation of a molecule in our DFT code, with the learned potential OrbMol-v2 choosing the steps, 2 runs (3 to 4 atoms): 14 to 19 s each on 16 vCPUs (AMD EPYC).", "r²SCAN+rVV10 single point of a molecule in our DFT code, with a search for lower electronic states, 2 runs (3 to 4 atoms): 33 to 36 s each on 8 vCPUs (AMD EPYC).", "rev-vdW-DF2 single point of a molecule in our DFT code, with a search for lower electronic states, 2 runs (3 to 4 atoms): 19 to 24 s each on 8 vCPUs (AMD EPYC).", "RPBE single point of a molecule in our DFT code, with a search for lower electronic states, 2 runs (3 to 4 atoms): 12 s each on 8 vCPUs (AMD EPYC).", "HSE06-D3(BJ) single point of a molecule in our DFT code, with a search for lower electronic states, 2 runs (3 to 4 atoms): 25 to 27 s each on 8 vCPUs (AMD EPYC).", "ωB97M-V single point of a molecule in our DFT code, with a search for lower electronic states, 2 runs (3 to 4 atoms): 52 to 56 s each on 8 vCPUs (AMD EPYC).", "HSE06-D3(BJ) single point in our DFT code, with a search for lower electronic states (97 atoms): 14 s on one H200."]}